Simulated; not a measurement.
{"formula": "CaMg9Ag2", "space_group": "I4_1/amd", "property": "relaxed structure and formation energy", "method": {"name": "r²SCAN", "program": "dft", "known_error": "On alloys and other crystals with few anions or none in our tests, it missed measured formation enthalpies by 0.05 eV per atom and volumes by 1.5% on average. Its competing phases and elements may have used any of our builds. Put on one zero, their energies agreed within 0.13 meV per atom in nine of ten, but about one magnetic run in fifty ended in another state."}, "notes": ["A learned potential took the relaxation's first steps, and DFT finished it. No distortion of lower symmetry was looked for, except any that an order of spins or orbitals brings, so the crystal may be unstable against one.", "The hull is built from a list of measured and predicted phases of these elements, in the same method. Most of those were relaxed by a learned potential and then loosely by DFT, which in a few left the potential's cell as it was.", "In our tests the cohesive energies of 22 transition metals missed by 0.4 eV per atom on average, and a compound carries its elements' errors in proportion.", "The states at the Fermi level are averaged over about 0.1 eV.", "A label such as Mg1 counts that element's sites, in the structure's order.", "The formation energy is relative to fcc Ca, hcp Mg and fcc Ag.", "Our list of phases has no other structure of this formula, so none was compared."], "values": {"formation_energy_eV_per_atom": -0.099, "energy_above_hull_meV_per_atom": 24, "cohesive_energy_eV_per_atom": 2.03, "band_gap_eV": 0.0, "states_at_fermi_level_per_eV_per_atom": 0.46, "unenhanced_sommerfeld_coefficient_mJ_per_K2_per_mol_of_atoms": 1.07, "density_g_per_cm3": 2.87, "volume_Å3_per_atom": 22.9, "magnetic_order": "none", "dimensions_of_bonding": 3, "is_polar": false, "nearest_neighbours_Å": {"Mg–Ag": 2.87, "Ca–Mg": 3.69}, "neighbours": {"Ca": "18 Mg (8 at 3.69, 2 at 3.82 and 8 at 3.92 Å)", "Mg1": "4 Ag at 3.15 Å, 8 Mg at 3.16 Å and 2 Ca at 3.82 Å", "Mg2": "2 Ag at 2.87 and 2.88 Å, 8 Mg at 2.95 to 3.20 Å and 2 Ca at 3.69 and 3.92 Å", "Ag": "10 Mg (4 at 2.87, 4 at 2.88 and 2 at 3.15 Å)"}, "lowest_mixture_of_other_formulas": [{"formula": "Mg26Ag7", "space_group": "Fm-3", "share_of_atoms": 0.74, "formation_energy_eV_per_atom": -0.117, "structure_is_from": "the Materials Project"}, {"formula": "CaMg2", "space_group": "P6_3/mmc", "share_of_atoms": 0.221, "formation_energy_eV_per_atom": -0.131, "structure_is_from": "the Materials Project"}, {"formula": "CaMg2Ag", "space_group": "Cmcm", "share_of_atoms": 0.038, "formation_energy_eV_per_atom": -0.213, "structure_is_from": "OQMD"}], "energy_above_that_mixture_meV_per_atom": 24}, "structure": {"origin_choice": 2, "cell": {"a": 11.993, "c": 7.644}, "sites": [["Ca", "4a", 0, 0.75, 0.125], ["Mg", "4b", 0, 0.25, 0.375], ["Mg", "32i", 0.1228, 0.0502, 0.1872], ["Ag", "8d", 0, 0, 0.5]], "relaxed_in": "r²SCAN", "before_relaxation": {"source": "a calculated one from the Alexandria database", "space_group": "I4_1/amd", "origin_choice": 2, "cell": {"a": 12.025, "c": 7.701}, "sites": [["Ca", "4a", 0, 0.75, 0.125], ["Mg", "4b", 0, 0.25, 0.375], ["Mg", "32i", 0.1224, 0.0491, 0.1851], ["Ag", "8d", 0, 0, 0.5]]}}, "notes_on_the_results": {"notes": ["The relaxed crystal is itself among the listed phases, one from Alexandria.", "No moments survive from a start with parallel spins."]}, "run_times": {"relaxation_and_ground_state": ["The learned potential PET-MAD, first guess at the structure, which DFT may not use (24 atoms): 11 s on 4 vCPUs (Intel Xeon).", "r²SCAN single point, 2 runs (24 atoms): 21 s (81 k-points, light settings) and 37 s (3×3×3 k-mesh, spin-polarised) on 4 vCPUs (Intel Xeon).", "r²SCAN single point (24 atoms, 81 k-points, spin-polarised, light settings): 12 s on 16 vCPUs (AMD EPYC).", "r²SCAN relaxation, 2 runs (24 atoms): 18 s (160 k-points, 4 steps) and 20 s (81 k-points, 6 steps) on 16 vCPUs (AMD EPYC).", "r²SCAN single point with band energies (24 atoms, 96 k-points, bands at 51 k-points): 16 s on 16 vCPUs (AMD EPYC).", "Together these used 22 vCPU-minutes."]}}